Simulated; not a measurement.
{"formula": "LaOCl", "space_group": "P4/nmm", "property": "relaxed structure and ground state", "method": {"name": "B3LYP", "program": "dft", "in_general": "The crystal is relaxed with density functional theory in a plane-wave PAW code, using B3LYP, a hybrid functional that was fitted to molecules, with a fifth of exact exchange, with spin. DFT starts from a learned potential's guess (PET-MAD or PET-OMat) where that lies near the starting structure, and from the starting structure too where the guess goes far. A few collinear magnetic orders are tried wherever a moment survives, and the relaxation keeps the starting symmetry unless such an order lowers it. All this is at 0 K, for perfectly ordered crystals, without zero-point energy, spin–orbit coupling, a Hubbard U or long-range dispersion forces. Here r²SCAN relaxes each crystal first and searches its magnetic orders. B3LYP then relaxes it again on a coarser k-mesh, and its energy is corrected to the usual mesh by the change that r²SCAN shows between the two. In HSE06, where we tested it, that leaves an error of about 2 meV per atom in an insulator, and up to 20 in a metal. Where both functionals give a crystal no moments and a gap of over 0.15 eV, and r²SCAN shows that the coarser mesh displaces its structure, that is corrected in the same way."}, "values": {"volume_Å3_per_atom": 20.41, "density_g_per_cm3": 5.16, "formation_energy_eV_per_atom": -3.455, "band_gap_eV": 6.17, "least_direct_gap_eV": 6.17, "magnetic_order": "none"}, "structure": {"origin_choice": 2, "cell": {"a": 4.165, "c": 7.06}, "sites": [["La", "2c", 0.25, 0.25, 0.1715], ["O", "2a", 0.75, 0.25, 0], ["Cl", "2c", 0.25, 0.25, 0.6301]], "relaxed_in": "B3LYP", "starting_structure": "a measured one from the Crystallography Open Database", "before_relaxation": {"space_group": "P4/nmm", "origin_choice": 2, "cell": {"a": 4.12, "c": 6.883}, "sites": [["La", "2c", 0.25, 0.25, 0.1756], ["O", "2a", 0.75, 0.25, 0], ["Cl", "2c", 0.25, 0.25, 0.6299]]}}, "measured": ["Measured at 293 K: a = 4.120 Å and c = 6.883 Å (Maslen et al., Acta Crystallographica B, 1996; COD 2101549). The relaxed volume is 4.8% larger. In the measured cell, the relaxed fractional coordinates put every atom within 0.03 Å of its measured place."], "notes_on_the_results": {"notes": ["Relaxed LaOCl: space group P4/nmm, 6 atoms in the primitive cell, 20.41 Å³ per atom, 5.16 g/cm³", "Neighbours: La has 4 O at 2.41 Å and 5 Cl (1 at 3.24 and 4 at 3.26 Å) [1 more Cl at 3.82 Å]. O has 4 La at 2.41 Å. Cl has 5 La (1 at 3.24 and 4 at 3.26 Å). The shortest La–La distance is 3.81 Å.", "Formation energy: −3.455 eV per atom, from double hcp La (space group P6_3/mmc), O₂ molecules and Cl₂ molecules.", "Magnetism: no moments.", "r²SCAN had relaxed the crystal to 19.64 Å³ per atom.", "Band gap (B3LYP): 6.17 eV, direct, at Γ. On this structure r²SCAN's gap is 4.61 eV, and direct."]}, "run_times": {"this_calculation": ["r²SCAN single point, 4 runs (6 atoms): from 4 s (32 k-points) to 6 s (384 k-points) on 4 vCPUs (AMD EPYC), summing to 21 s.", "r²SCAN relaxation (6 atoms, 72 k-points, 6 steps): 10 s on 4 vCPUs (AMD EPYC).", "B3LYP relaxation (6 atoms, 32 k-points, 6 steps): 21 s on 16 vCPUs (Intel Xeon).", "r²SCAN single point with band energies, 2 runs (6 atoms, 72 k-points): 3 s (bands at 10 k-points) and 5 s (bands at 66 k-points) on 4 vCPUs (AMD EPYC).", "B3LYP single point with band energies (6 atoms, 75 k-points, bands at 2 k-points): 13 s on 16 vCPUs (AMD EPYC).", "Together these used 12 vCPU-minutes."]}}